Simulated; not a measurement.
{"material": "Mo(110) on Sr-ended SrHfO₃(101) (orthorhombic perovskite structure)", "family": "metal films on oxides and halides", "design": {"metal": "Mo(110)", "substrate": "SrHfO3(101):Sr"}, "interface": "Mo(110) on Sr-ended SrHfO₃(101) (orthorhombic perovskite structure)", "metal_structure": "bcc", "model": "A clean film on a clean face, at 0 K. It is strained to a common cell with at least six of its atoms to a layer, and never to a smaller one or a multiple of that, even where the two lattices match, so it usually meets the face at many different sites. The work of adhesion is the work to part them, or twice the metal's surface energy if that is less. The contact angle follows from it by the Young–Dupré equation.", "method": "r²SCAN+rVV10 with PAW at 450 eV, in the DFT code. The learned potential PET-MAD searched for the face's reconstruction and the film's placing, and DFT relaxed the lowest that it found, with the ceramic's lower half held and the film's outer layers rigid. There is no dipole correction. Each material's crystal and surface energy, and an insulator's band edges, were calculated once beforehand, and aren't among this design's timed runs.", "check_against_measurements": {"summary": "The work of adhesion was compared with published wetting, mostly read at second hand (Harding 1970, Ogino 1973, Li 1992, Gladkikh 2015, and others). Nearly all is of liquid drops, whose works were divided by 0.78, the median ratio of the liquids' measured tensions to the calculated surface energies. On 46 pairs, changes were 0.73 J/m² off, against 0.84 for predicting none, but changes of substrate alone were no better than predicting none, and Fe, Co and Ni on silica came out about 1 J/m² too low. So the least change is supported only for a change of metal. A single contact angle, fitted to all pairs, does better, at 0.60. Pairs that reacted in the laboratory were left out, though some are allowed here, such as Ti on MgO. The angle was not scored, and the height and the barrier are unchecked. Three pairs that were found later, on Y₂O₃ and BaTiO₃, were missed by 0.4 to 0.6 J/m², and leave those figures nearly as they are. Only 16 of the listed crystals were compared, so the rest are unchecked, as are films of Sb, Bi and compounds.", "properties": {"work of adhesion": {"bar": "missed, with an error in a change of 0.73 J/m² where at most 0.45 was allowed, and 73% of signs right where 80% were needed", "least_change_taken_as_resolved": "0.8 J/m²"}}, "failed": {"a work of adhesion's change between two substrates": "an error in a change of 0.68 J/m², against a bar of 0.45 and 0.60 for predicting no change"}}, "known_limit": "The work to part is the strained film's, while the metal's surface energy is the unstrained one. The contact angle, the cap on the work of adhesion and any interface energy therefore mix the two, and may be biased where the strain changes the film's area by over 5%, as it does in this cell. The size of that bias wasn't calculated.", "warnings": ["This face's ending names its highest atoms, or an ionic crystal's highest cation, which needn't make up its whole outer plane."], "work_of_adhesion_J_per_m2": 1.09, "work_to_part_J_per_m2": 1.09, "work_to_part_before_sides_relax_J_per_m2": 1.9, "work_to_part_by_PET_MAD_J_per_m2": 0.73, "given_back_as_sides_relax_J_per_m2": {"film": 0.59, "ceramic": 0.22}, "contact_angle_degrees": 133, "metal_surface_energy_J_per_m2": 3.37, "ceramic_surface_energy_mean_of_both_faces_J_per_m2": 1.5, "first_layer_above_highest_ceramic_atom_angstrom": 2.44, "first_layer_to_nearest_ceramic_atom": {"Mo–O": {"least_angstrom": 2.12, "mean_angstrom": 2.99, "film_atoms": 9, "film_atoms_near_the_least": 3, "near_means_within_angstrom": 0.35}, "Mo–Hf": {"least_angstrom": 4.21, "mean_angstrom": 4.81, "film_atoms": 9, "film_atoms_near_the_least": 3, "near_means_within_angstrom": 0.35}, "Mo–Sr": {"least_angstrom": 2.96, "mean_angstrom": 3.26, "film_atoms": 9, "film_atoms_near_the_least": 5, "near_means_within_angstrom": 0.35}}, "in_the_top_angstrom_of_a_cell_of_the_bare_face": "4 O and 4 Sr", "area_angstrom2": 66.4, "film_principal_strains": [0.0571, -0.0013], "angle_as_laid_between_film_shortest_in_plane_bond_and_face_shortest_repeat_degrees": 0.0, "k_mesh": [3, 3, 1], "electron_barrier_with_HSE06_edges_eV": 1.85, "ceramic_HSE06_gap_on_its_mesh_eV": 5.88, "barrier_range_over_the_middle_atoms_eV": 0.39, "barrier_definition": "The bulk's HSE06 conduction edge, lined up on the electrostatic potential at the slab's middle atoms, less the slab's r²SCAN+rVV10 Fermi level. The range is the span of those atoms' line-ups. That span is between single sites of a thin, relaxed slab, and isn't the mean's error. In 173 test designs the innermost atoms alone moved the mean by at most about 0.25 eV.", "bulk_HSE06_and_r2SCAN_edges_seconds_on_16_CPUs": 79, "crystals": ["SrHfO₃ is indexed in Pnma, with a = 5.781 Å, b = 8.139 Å, c = 5.754 Å, as DFT relaxed it. It started from the Materials Project's entry mp-3378, which PET-MAD relaxed first."], "structure_relaxed_by_PET_MAD": {"cell_angstrom": [[0.0, 8.139, 0.0], [-8.156, 0.0, 0.0], [0.0, 0.0, 30.639]], "elements": ["O", "O", "O", "O", "Hf", "Hf", "Hf", "Hf", "O", "O", "O", "O", "Sr", "Sr", "O", "O", "O", "O", "Sr", "Sr", "O", "O", "O", "O", "Hf", "Hf", "Hf", "Hf", "O", "O", "O", "O", "Sr", "Sr", "O", "O", "O", "O", "Sr", "Sr", "O", "O", "O", "O", "Hf", "Hf", "Hf", "Hf", "O", "O", "O", "O", "Sr", "Sr", "O", "O", "O", "O", "Sr", "Sr", "Mo", "Mo", "Mo", "Mo", "Mo", "Mo", "Mo", "Mo", "Mo", "Mo", "Mo", "Mo", "Mo", "Mo", "Mo", "Mo", "Mo", "Mo", "Mo", "Mo", "Mo", "Mo", "Mo", "Mo", "Mo", "Mo", "Mo", "Mo", "Mo", "Mo", "Mo", "Mo", "Mo", "Mo", "Mo", "Mo"], "positions_angstrom": [[-6.122, 2.038, 5.5], [-4.033, 4.129, 5.71], [-4.033, 8.087, 5.711], [-1.865, 6.107, 5.634], [-6.05, 0.064, 5.914], [-2.015, 8.111, 5.94], [-2.015, 4.103, 5.939], [-6.05, 4.012, 5.914], [-2.011, 2.037, 6.118], [-8.111, 0.047, 6.132], [-8.111, 4.029, 6.132], [-6.13, 6.108, 6.062], [-4.105, 6.106, 7.646], [-8.143, 6.106, 7.68], [-5.843, 3.756, 7.849], [-5.844, 0.319, 7.849], [-2.254, 7.852, 7.866], [-2.255, 4.36, 7.866], [-8.049, 2.038, 7.774], [-3.907, 2.037, 7.86], [-1.764, 2.035, 9.518], [-8.105, 4.385, 9.659], [-8.106, 7.824, 9.66], [-5.722, 6.105, 9.631], [-1.977, 0.008, 9.923], [-6.075, 0.005, 9.916], [-6.074, 4.066, 9.916], [-1.978, 4.063, 9.923], [-6.416, 2.035, 10.115], [-4.029, 0.302, 10.154], [-4.029, 3.768, 10.154], [-2.215, 6.104, 10.237], [0.004, 6.099, 11.802], [-4.136, 6.088, 11.831], [-1.784, 3.739, 11.967], [-1.725, 0.332, 11.987], [-6.332, 7.924, 11.965], [-6.268, 4.311, 11.93], [-3.936, 2.035, 11.978], [-8.026, 2.044, 12.003], [-5.84, 2.008, 13.836], [-3.997, 4.266, 13.798], [-4.007, 7.913, 13.686], [-1.702, 6.115, 13.724], [-6.046, 8.102, 14.016], [-6.066, 4.073, 14.002], [-1.996, 0.005, 14.038], [-1.962, 4.082, 14.011], [-2.184, 2.042, 14.347], [-8.089, 0.203, 14.346], [-8.093, 3.811, 14.082], [-6.261, 6.095, 14.109], [-4.093, 6.018, 15.735], [-0.017, 6.146, 15.773], [-5.948, 3.983, 16.021], [-5.633, -0.086, 16.105], [-2.338, 7.767, 16.113], [-1.956, 4.488, 16.109], [-8.047, 2.153, 15.902], [-4.151, 2.046, 15.89], [-3.558, 10.179, 18.801], [-2.511, 7.745, 18.173], [-1.848, 12.729, 18.214], [-6.289, 10.206, 18.768], [-5.563, 7.788, 18.197], [-4.569, 12.855, 18.656], [-0.963, 10.278, 18.779], [-8.127, 7.554, 18.696], [-7.243, 12.952, 18.621], [-2.711, 11.65, 20.759], [-1.774, 8.871, 20.783], [-0.934, 6.199, 20.649], [-5.406, 11.639, 20.755], [-4.457, 8.824, 20.713], [-3.614, 6.184, 20.539], [-8.164, 11.687, 20.714], [-7.185, 8.88, 20.739], [-6.321, 6.178, 20.669], [-3.605, 10.251, 22.916], [-2.699, 7.538, 22.916], [-1.792, 12.964, 22.916], [-6.324, 10.251, 22.916], [-5.417, 7.538, 22.916], [-4.511, 12.964, 22.916], [-0.886, 10.251, 22.916], [-8.136, 7.538, 22.916], [-7.23, 12.964, 22.916], [-2.699, 11.608, 25.139], [-1.792, 8.895, 25.139], [-0.886, 6.182, 25.139], [-5.417, 11.608, 25.139], [-4.511, 8.895, 25.139], [-3.605, 6.182, 25.139], [-8.136, 11.608, 25.139], [-7.23, 8.895, 25.139], [-6.324, 6.182, 25.139]]}, "structure_relaxed_by_DFT": {"cell_angstrom": [[0.0, 8.139, 0.0], [-8.156, 0.0, 0.0], [0.0, 0.0, 30.639]], "elements": ["O", "O", "O", "O", "Hf", "Hf", "Hf", "Hf", "O", "O", "O", "O", "Sr", "Sr", "O", "O", "O", "O", "Sr", "Sr", "O", "O", "O", "O", "Hf", "Hf", "Hf", "Hf", "O", "O", "O", "O", "Sr", "Sr", "O", "O", "O", "O", "Sr", "Sr", "O", "O", "O", "O", "Hf", "Hf", "Hf", "Hf", "O", "O", "O", "O", "Sr", "Sr", "O", "O", "O", "O", "Sr", "Sr", "Mo", "Mo", "Mo", "Mo", "Mo", "Mo", "Mo", "Mo", "Mo", "Mo", "Mo", "Mo", "Mo", "Mo", "Mo", "Mo", "Mo", "Mo", "Mo", "Mo", "Mo", "Mo", "Mo", "Mo", "Mo", "Mo", "Mo", "Mo", "Mo", "Mo", "Mo", "Mo", "Mo", "Mo", "Mo", "Mo"], "positions_angstrom": [[-6.122, 2.038, 5.5], [-4.033, 4.129, 5.71], [-4.033, 8.087, 5.711], [-1.865, 6.107, 5.634], [-6.05, 0.064, 5.914], [-2.015, 8.111, 5.94], [-2.015, 4.103, 5.939], [-6.05, 4.012, 5.914], [-2.011, 2.037, 6.118], [-8.111, 0.047, 6.132], [-8.111, 4.029, 6.132], [-6.13, 6.108, 6.062], [-4.105, 6.106, 7.646], [-8.143, 6.106, 7.68], [-5.843, 3.756, 7.849], [-5.844, 0.319, 7.849], [-2.254, 7.852, 7.866], [-2.255, 4.36, 7.866], [-8.049, 2.038, 7.774], [-3.907, 2.037, 7.86], [-1.764, 2.035, 9.518], [-8.105, 4.385, 9.659], [-8.106, 7.824, 9.66], [-5.722, 6.105, 9.631], [-1.977, 0.008, 9.923], [-6.075, 0.005, 9.916], [-6.074, 4.066, 9.916], [-1.978, 4.063, 9.923], [-6.416, 2.035, 10.115], [-4.029, 0.302, 10.154], [-4.029, 3.768, 10.154], [-2.215, 6.104, 10.237], [0.001, 6.098, 11.801], [-4.143, 6.091, 11.833], [-1.791, 3.736, 11.949], [-1.73, 0.34, 11.968], [-6.337, 7.902, 11.948], [-6.269, 4.328, 11.914], [-3.931, 2.033, 11.982], [-8.032, 2.039, 12.009], [-5.853, 2.008, 13.777], [-4.012, 4.278, 13.78], [-4.019, 7.922, 13.663], [-1.718, 6.124, 13.683], [-6.058, 8.104, 14.008], [-6.08, 4.072, 13.986], [-2.012, 0.005, 14.024], [-1.976, 4.099, 13.992], [-2.201, 2.05, 14.312], [-8.1, 0.22, 14.319], [-8.106, 3.823, 14.035], [-6.278, 6.093, 14.107], [-4.101, 6.02, 15.72], [-0.038, 6.174, 15.752], [-5.977, 3.919, 15.996], [-5.626, -0.079, 16.072], [-2.354, 7.757, 16.075], [-1.95, 4.514, 16.069], [-8.101, 2.18, 15.852], [-4.164, 2.025, 15.844], [-3.552, 10.239, 18.739], [-2.517, 7.753, 18.19], [-1.796, 12.766, 18.215], [-6.284, 10.254, 18.705], [-5.518, 7.78, 18.215], [-4.594, 12.85, 18.636], [-0.904, 10.304, 18.719], [-8.099, 7.622, 18.67], [-7.257, 12.944, 18.579], [-2.69, 11.666, 20.712], [-1.771, 8.918, 20.735], [-0.908, 6.215, 20.622], [-5.411, 11.642, 20.709], [-4.468, 8.854, 20.668], [-3.595, 6.216, 20.532], [-8.148, 11.695, 20.69], [-7.176, 8.908, 20.702], [-6.304, 6.205, 20.649], [-3.592, 10.279, 22.854], [-2.686, 7.566, 22.854], [-1.779, 12.992, 22.854], [-6.311, 10.279, 22.854], [-5.404, 7.566, 22.854], [-4.498, 12.992, 22.854], [-0.873, 10.279, 22.854], [-8.123, 7.566, 22.854], [-7.217, 12.992, 22.854], [-2.686, 11.636, 25.076], [-1.779, 8.923, 25.076], [-0.873, 6.21, 25.076], [-5.404, 11.636, 25.076], [-4.498, 8.923, 25.076], [-3.592, 6.21, 25.076], [-8.123, 11.636, 25.076], [-7.217, 8.923, 25.076], [-6.311, 6.21, 25.076]]}, "run_times": ["search of a film's placings with PET-MAD (96 atoms): 128 s on 16 vCPUs (AMD EPYC).", "r²SCAN+rVV10 relaxation of a slab, 5 runs (36 to 96 atoms): 34 to 318 s each on 16 vCPUs (AMD EPYC).", "r²SCAN+rVV10 levels of a slab (96 atoms): 61 s on 16 vCPUs (AMD EPYC)."]}